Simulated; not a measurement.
{"formula": "HfOSCl6", "space_group": "P2_1/c", "property": "orbital make-up of the electronic states", "method": {"name": "r²SCAN+rVV10, with Löwdin's projections of the states", "program": "our DFT code", "known_error": "In our tests on 61 crystals, our DFT code and VASP agreed within 0.05 eV on a centre and 1 point on a share nine times in ten, but another choice of orbitals often changes a share by 10 to 60% of itself, and typically moves a centre by 0.1 eV, or by 0.3 for an early metal's d and 0.7 for a metal's p."}, "notes": ["Our DFT code projects the states on free atoms' orbitals, made orthogonal by Löwdin's method, and our own script averages over energy, so counts and shares are approximate.", "A shell's centre is the mean energy of the middle 80% of its filled states, over all its element's atoms, and its marks are the means around their 10% and 90% points. Its count includes its share of the bonds, so a formally empty shell has one too.", "What a shell has below the lowest energy that is counted, as in the 2s bands of N, O and F, is left out, so its count can be short.", "Energies are from the valence-band top, and states are counted down to −12 eV. A shell may have gaps between its marks, so its centre is a mean and needn't be a level. Weight in a distant band can pull a mark far out, and the centre too.", "The shares of the highest filled and the lowest empty state are means over any states that are degenerate with them. Those within 0.3 eV can differ, since a flatter band nearby can outweigh that state.", "The rest of the states lies in shells that aren't named, such as most elements' outer s, or in no orbital, as between the atoms. Most metals' empty p shells aren't projected on, so their neighbours' counts and shares take in part of that weight.", "These states are calculated without spin–orbit coupling, which would split Hf 5d.", "The remaining notes are on the crystal's structure and ground state.", "In a crystal of molecules, the gap in r²SCAN+rVV10 was typically 35 to 45% narrower than by G₀W₀ in our tests."], "structure": {"cell": {"a": 6.552, "b": 21.55, "c": 7.091, "beta": 115.14}, "sites": [["Hf", "4e", -0.0024, 0.0756, 0.1547], ["O", "4e", 0.2398, 0.6022, 0.6685], ["S", "4e", 0.398, 0.6417, 0.8373], ["Cl", "4e", 0.1862, 0.1705, 0.177], ["Cl", "4e", 0.2132, 0.0274, 0.9607], ["Cl", "4e", 0.2261, 0.7228, 0.8216], ["Cl", "4e", 0.2516, 0.0329, 0.4713], ["Cl", "4e", 0.2692, 0.6119, 0.2327], ["Cl", "4e", 0.3719, 0.1739, 0.7641]], "relaxed_in": "r²SCAN+rVV10", "starting_structure": "a measured one from the Crystallography Open Database"}, "values": {"filled_shells": {"Hf 5d": {"electrons_per_atom": 2.0, "centre_eV": -2.22, "lower_mark_eV": -4.2, "upper_mark_eV": -1.0}, "O 2p": {"electrons_per_atom": 4.7, "centre_eV": -4.29, "lower_mark_eV": -7.8, "upper_mark_eV": -1.2}, "S 3p": {"electrons_per_atom": 2.4, "centre_eV": -5.51, "lower_mark_eV": -6.9, "upper_mark_eV": -1.4}, "Cl 3p": {"electrons_per_atom": 5.3, "centre_eV": -1.56, "lower_mark_eV": -3.6, "upper_mark_eV": -0.3}}, "shares_within_0.3_eV_of_the_valence_band_top_percent": {"Cl 3p": 94, "O 2p": 2, "S 3p": 2, "Hf 5d": 1, "the rest": 2}, "shares_within_0.3_eV_of_the_conduction_band_bottom_percent": {"Cl 3p": 38, "S 3p": 34, "Hf 5d": 10, "O 2p": 5, "the rest": 12}, "shares_of_the_highest_filled_state_percent": {"Cl 3p": 98, "Hf 5d": 1, "the rest": 1}, "shares_of_the_lowest_empty_state_percent": {"Cl 3p": 38, "S 3p": 32, "Hf 5d": 12, "O 2p": 5, "the rest": 13}}, "ground_state": {"method": "r²SCAN+rVV10", "program": "our DFT code", "energy_above_hull_meV_per_atom": 0, "magnetic_order": "none"}, "notes_on_the_results": {"notes": ["The remaining notes are on the crystal's structure and ground state.", "Its volume ends 5% smaller than in the measured structure from which it began. The calculation leaves out thermal and zero-point expansion."]}, "run_times": {"this_property": ["Our DFT code, r²SCAN+rVV10 single point with density of states (36 atoms, 60 k-points, 270-point k-mesh for the density of states): 2.9 min on 16 vCPUs (Intel Xeon)."]}}